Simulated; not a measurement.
{"material": "amorphous SiO₂/largely crystalline HfO₂ with an oxide layer of 75% B and 25% Ce", "family": "dipole layers between amorphous silica and largely crystalline hafnia", "design": {"dopant": "B", "codopant": "Ce", "share": 25}, "added_cations_1e14_per_cm2": {"B": 5.44, "Ce": 1.81}, "method": "Learned potentials made this structure. NEP89 quenched the two films, and PET-MAD relaxed them, and then, with every mass set to 25 u, melted the middle of the stack at 5000 K, held it at 3200 K for 4.5 ps, cooled it to 1400 K in 9 ps and then to 100 K, and relaxed it. r²SCAN at 500 eV (PAW, Γ point, dipole correction) then relaxed it for up to 12 steps, towards 0.12 eV/Å. Atoms tagged 0 stayed where the potentials put them, and those tagged 2 moved as one body. The undoped stacks' and crystalline oxides' values were calculated beforehand in the DFT code, with the same PAW files. A threshold shift is the vacuum step of a blank, which is the same stack with a layer of HfO₂, less this stack's.", "check_against_measurements": "This method missed its check: for six elements, differences between mean shifts were 0.32 V off, where 0.25 was allowed and predicting no change gives 0.44. That supports a large change's direction, and not its size. The other quantities are unchecked. No measured shift was compared for B. No measured shift was compared for Ce.", "limits": "There is no silicon channel, gate metal or fixed charge, and the layer was put at the interface by hand. The potentials have no explicit long-range electrostatics. PET-MAD's energies favour large dipoles more than r²SCAN's do, so it probably exaggerates differences between layers. The slab's free faces can set its gap. The melt's height is fixed by an assumed volume for each oxide, which the added thickness mostly repeats.", "note": "This is one small glass. Its step scatters from glass to glass by 0.6 to 1.2 V, depending on the layer, so only the mean of many is a prediction. A state's shares are as the DFT code divides it among the atoms, and another division would give other shares.", "zero_of_the_shifts": "The blank only adds HfO₂ to HfO₂, which should shift nothing, yet its vacuum step lies 0.26 ± 0.05 V from that of the stack with no layer, for an unknown cause. So the zero of these shifts is unsure by about that much, and those from the blank were mostly more negative than the measured ones.", "threshold_shift_of_all_cells_V": {"mean": -0.508, "standard_error": 0.073, "cells": 122, "mean_from_the_stack_with_no_layer": -0.241}, "r2SCAN": {"vacuum_step_hafnia_less_silica_eV": -1.609, "slab_gap_eV": 1.239, "highest_filled_state_shares": {"O": 0.95, "Si": 0.0, "Hf": 0.05, "B": 0.0, "Ce": 0.0}, "lowest_empty_state_shares": {"O": 0.03, "Si": 0.0, "Hf": 0.0, "B": 0.0, "Ce": 0.97}, "threshold_shift_V": 0.181, "largest_force_left_eV_per_angstrom": 0.09, "dopants": {"B": {"effective_coordination_number": 3.14, "oxygen_bond_angstrom": 1.385, "share_of_its_oxygens_on_Si": 0.22, "share_of_its_oxygens_on_Hf": 0.67}, "Ce": {"effective_coordination_number": 4.35, "oxygen_bond_angstrom": 2.191, "share_of_its_oxygens_on_Si": 0.64, "share_of_its_oxygens_on_Hf": 0.36}}, "Si_O_Si_bridges": 42, "oxygens_on_one_Si": 13, "O_O_bonds": 0}, "structure_from_the_learned_potentials": {"cell_angstrom": [10.5, 10.5, 29.0], "elements": "O Si Si Si O O O Si O O O Si Si O Si O Si Si Si O Si O O Si O O O Si Si O O O O O Si O O Si O O Si O O O O Si O O Si O O O O Si O Si O O O Si Si O O Si O O O O O O O O O O O O O O O Hf O O O Hf O O O Hf O O Hf O Hf O O O O Hf O O O Hf O O Hf O O Hf Hf Hf O O O Hf O Hf O O O O O Hf Hf Hf Hf O O O Hf Hf O O Hf O O O Hf Hf Hf O Hf O O O B O O Ce O O O O B O O B O O B O B B O Ce O", "tags": "001111000001101110010001101001100011101001111100110101001111100011011110122121111112121212212111211222211221211221212212121221111222122211212221111111111111111111111", "positions_angstrom": [[3.377, 3.662, 5.993], [4.443, 4.417, 6.977], [6.915, 6.261, 9.154], [5.341, 0.061, 18.588], [9.109, 7.868, 12.548], [3.139, 3.892, 13.333], [4.053, 10.207, 8.442], [3.452, 9.07, 7.439], [10.32, 10.194, 5.806], [0.429, 7.787, 7.09], [9.6, 4.135, 7.304], [3.636, 8.661, 13.702], [4.824, 0.326, 9.68], [0.727, 4.237, 5.349], [8.523, 1.53, 12.654], [4.498, 1.921, 9.921], [1.974, 7.086, 11.563], [1.226, 7.245, 8.438], [0.24, 4.218, 8.423], [8.288, 8.814, 18.927], [5.361, 7.169, 6.921], [0.87, 9.965, 8.261], [9.397, 2.346, 5.316], [8.381, 6.81, 11.576], [0.837, 1.226, 10.102], [4.699, 8.564, 6.535], [7.348, 0.94, 11.674], [9.644, 3.925, 5.718], [10.428, 0.563, 8.936], [2.651, 8.317, 12.449], [8.915, 0.525, 9.624], [4.219, 6.012, 6.854], [7.773, 5.666, 7.949], [6.551, 6.678, 5.929], [0.789, 1.663, 11.678], [8.122, 1.29, 14.183], [9.931, 3.878, 9.776], [0.819, 9.331, 6.761], [4.416, 2.308, 14.583], [2.749, 7.837, 8.276], [1.814, 3.294, 6.196], [8.093, 7.027, 10.006], [8.6, 0.293, 16.317], [3.574, 10.211, 14.209], [2.926, 9.589, 19.251], [3.925, 4.882, 12.305], [6.019, 4.172, 6.584], [0.948, 5.666, 8.534], [7.435, 1.136, 10.015], [6.836, 2.641, 9.658], [9.992, 1.498, 7.683], [3.941, 7.037, 17.343], [1.41, 1.772, 5.785], [5.304, 3.532, 9.732], [2.364, 9.515, 6.31], [7.235, 5.285, 6.439], [5.16, 8.374, 13.227], [0.603, 3.285, 11.895], [1.195, 7.526, 10.174], [9.713, 3.962, 11.386], [5.914, 6.964, 13.299], [4.112, 3.984, 8.502], [5.928, 7.349, 8.449], [10.37, 1.303, 6.102], [6.086, 5.049, 9.8], [2.188, 1.273, 12.334], [1.483, 3.366, 7.794], [6.393, 0.088, 9.366], [4.443, 10.289, 11.165], [9.276, 5.454, 11.807], [4.696, 3.77, 11.358], [8.346, 4.826, 5.323], [2.098, 8.353, 16.876], [3.349, 5.29, 21.867], [10.348, 0.039, 21.864], [8.655, 1.376, 20.032], [6.847, 7.817, 21.676], [2.827, 2.012, 17.74], [3.589, 4.516, 18.205], [3.424, 7.735, 19.452], [5.041, 6.653, 20.051], [1.643, 1.491, 20.099], [0.115, 9.574, 18.771], [10.349, 3.816, 23.252], [1.6, 6.966, 19.904], [8.597, 2.522, 23.624], [8.426, 3.764, 19.092], [1.598, 1.153, 22.146], [1.507, 3.875, 19.238], [5.097, 7.775, 23.632], [3.349, 3.815, 23.249], [1.026, 6.428, 12.722], [5.1, 1.152, 22.146], [0.518, 8.799, 15.118], [1.227, 5.737, 16.239], [6.261, 3.541, 17.695], [3.347, 2.564, 21.663], [8.818, 0.167, 18.3], [5.152, 3.693, 20.081], [1.602, 4.962, 23.683], [3.348, 0.037, 21.861], [8.598, 6.408, 22.164], [1.597, 2.522, 23.617], [2.223, 2.745, 15.327], [2.053, 3.957, 16.985], [8.598, 10.219, 23.68], [10.349, 5.292, 21.871], [6.862, 7.441, 19.428], [10.347, 9.072, 23.259], [1.648, 0.344, 18.476], [3.431, 7.692, 15.033], [5.098, 2.521, 23.618], [10.341, 2.567, 21.665], [8.141, 4.281, 17.061], [5.099, 4.961, 23.682], [10.176, 7.711, 19.468], [10.339, 7.819, 21.678], [8.596, 7.776, 23.638], [10.404, 1.575, 18.111], [6.847, 2.565, 21.664], [6.792, 6.174, 17.881], [8.598, 1.155, 22.149], [6.711, 2.65, 19.501], [5.1, 6.404, 22.16], [6.85, 3.814, 23.252], [6.814, 0.782, 18.402], [5.477, 9.016, 19.07], [3.086, 5.893, 11.34], [3.411, 1.021, 15.807], [3.348, 9.07, 23.256], [6.85, 5.29, 21.868], [1.599, 10.217, 23.677], [10.267, 2.929, 19.534], [5.097, 10.217, 23.678], [1.596, 7.776, 23.63], [8.6, 4.963, 23.684], [5.137, 5.175, 17.109], [3.378, 2.961, 19.606], [6.848, 9.07, 23.258], [10.309, 4.349, 17.401], [1.598, 6.405, 22.16], [6.849, 0.037, 21.864], [3.346, 7.815, 21.675], [8.61, 6.564, 20.103], [1.36, 9.218, 16.056], [8.448, 2.642, 16.106], [4.85, 5.76, 13.301], [10.246, 7.047, 14.178], [1.62, 0.051, 16.329], [8.735, 5.748, 15.48], [3.753, 4.44, 15.703], [10.014, 0.928, 12.384], [8.408, 1.39, 15.543], [6.606, 4.892, 15.608], [6.859, 6.622, 12.07], [3.17, 7.652, 16.38], [10.132, 6.739, 17.746], [4.842, 1.171, 19.762], [7.401, 5.912, 15.194], [4.603, 0.169, 17.144], [3.412, 3.446, 14.68], [0.194, 5.682, 17.143], [8.563, 3.077, 12.112], [4.219, 1.506, 12.364], [6.898, 7.026, 14.602]]}, "structure_after_r2SCAN": {"cell_angstrom": [10.5, 10.5, 29.0], "elements": "O Si Si Si O O O Si O O O Si Si O Si O Si Si Si O Si O O Si O O O Si Si O O O O O Si O O Si O O Si O O O O Si O O Si O O O O Si O Si O O O Si Si O O Si O O O O O O O O O O O O O O O Hf O O O Hf O O O Hf O O Hf O Hf O O O O Hf O O O Hf O O Hf O O Hf Hf Hf O O O Hf O Hf O O O O O Hf Hf Hf Hf O O O Hf Hf O O Hf O O O Hf Hf Hf O Hf O O O B O O Ce O O O O B O O B O O B O B B O Ce O", "tags": "001111000001101110010001101001100011101001111100110101001111100011011110122121111112121212212111211222211221211221212212121221111222122211212221111111111111111111111", "positions_angstrom": [[3.377, 3.662, 5.993], [4.443, 4.417, 6.977], [6.915, 6.265, 9.14], [5.033, -0.021, 18.346], [9.057, 7.895, 12.488], [3.016, 3.919, 13.126], [4.053, 10.207, 8.442], [3.452, 9.07, 7.439], [10.32, 10.194, 5.806], [0.429, 7.787, 7.09], [9.6, 4.135, 7.304], [3.582, 8.733, 13.495], [4.84, 0.334, 9.65], [0.727, 4.237, 5.349], [8.42, 1.539, 12.546], [4.534, 1.932, 9.876], [1.916, 7.128, 11.452], [1.226, 7.245, 8.438], [0.24, 4.218, 8.423], [7.988, 8.74, 18.717], [5.361, 7.169, 6.921], [0.87, 9.965, 8.261], [9.397, 2.346, 5.316], [8.346, 6.826, 11.532], [0.8, 1.255, 10.112], [4.699, 8.564, 6.535], [7.291, 0.945, 11.54], [9.644, 3.925, 5.718], [10.428, 0.563, 8.936], [2.614, 8.385, 12.241], [8.908, 0.496, 9.584], [4.219, 6.012, 6.854], [7.773, 5.666, 7.949], [6.551, 6.678, 5.929], [0.722, 1.68, 11.688], [7.872, 1.291, 14.017], [9.909, 3.903, 9.77], [0.819, 9.331, 6.761], [4.222, 2.376, 14.475], [2.749, 7.837, 8.276], [1.814, 3.294, 6.196], [8.1, 7.04, 9.968], [8.314, 0.188, 16.085], [3.506, 10.264, 14.021], [2.59, 9.486, 18.997], [3.83, 4.928, 12.144], [6.019, 4.172, 6.584], [0.948, 5.666, 8.534], [7.43, 1.136, 9.898], [6.845, 2.647, 9.539], [9.992, 1.498, 7.683], [3.666, 7.018, 17.102], [1.41, 1.772, 5.785], [5.325, 3.538, 9.673], [2.364, 9.515, 6.31], [7.235, 5.285, 6.439], [5.107, 8.44, 13.033], [0.524, 3.297, 11.914], [1.088, 7.58, 10.11], [9.656, 3.978, 11.365], [5.811, 7.013, 13.165], [4.112, 3.984, 8.502], [5.928, 7.349, 8.449], [10.37, 1.303, 6.102], [6.106, 5.043, 9.785], [2.126, 1.296, 12.334], [1.483, 3.366, 7.794], [6.387, 0.08, 9.273], [4.442, 10.351, 11.144], [9.242, 5.473, 11.825], [4.661, 3.806, 11.269], [8.346, 4.826, 5.323], [1.834, 8.325, 16.551], [3.014, 5.174, 21.589], [10.012, -0.077, 21.586], [8.342, 1.282, 19.764], [6.512, 7.702, 21.399], [2.528, 1.98, 17.481], [3.264, 4.486, 17.988], [3.088, 7.634, 19.197], [4.718, 6.551, 19.767], [1.312, 1.386, 19.82], [-0.184, 9.481, 18.459], [10.013, 3.7, 22.975], [1.263, 6.861, 19.62], [8.261, 2.406, 23.346], [8.116, 3.678, 18.863], [1.263, 1.037, 21.868], [1.184, 3.789, 18.987], [4.762, 7.659, 23.354], [3.014, 3.699, 22.971], [1.025, 6.472, 12.646], [4.764, 1.036, 21.869], [0.277, 8.807, 14.808], [0.886, 5.694, 15.936], [5.933, 3.486, 17.461], [3.011, 2.448, 21.385], [8.517, 0.078, 18.058], [4.838, 3.6, 19.827], [1.267, 4.847, 23.405], [3.013, -0.079, 21.583], [8.263, 6.292, 21.886], [1.262, 2.406, 23.339], [1.974, 2.772, 15.068], [1.741, 3.914, 16.766], [8.263, 10.103, 23.402], [10.014, 5.176, 21.593], [6.543, 7.375, 19.183], [10.012, 8.956, 22.981], [1.345, 0.252, 18.19], [3.323, 7.752, 14.801], [4.763, 2.405, 23.341], [10.005, 2.452, 21.388], [7.822, 4.227, 16.861], [4.763, 4.846, 23.404], [9.844, 7.635, 19.198], [10.004, 7.703, 21.4], [8.26, 7.66, 23.361], [10.105, 1.491, 17.842], [6.512, 2.45, 21.386], [6.528, 6.11, 17.63], [8.262, 1.039, 21.871], [6.394, 2.561, 19.239], [4.765, 6.288, 21.882], [6.514, 3.698, 22.974], [6.5, 0.698, 18.136], [5.165, 8.943, 18.835], [2.998, 5.919, 11.159], [3.156, 1.039, 15.589], [3.013, 8.955, 22.978], [6.515, 5.175, 21.591], [1.264, 10.102, 23.4], [9.958, 2.817, 19.285], [4.762, 10.101, 23.4], [1.26, 7.66, 23.353], [8.265, 4.848, 23.406], [4.834, 5.138, 16.91], [3.064, 2.894, 19.356], [6.513, 8.954, 22.98], [10.016, 4.31, 17.154], [1.263, 6.289, 21.883], [6.514, -0.079, 21.586], [3.011, 7.699, 21.397], [8.29, 6.47, 19.824], [1.118, 9.215, 15.744], [8.14, 2.545, 15.987], [4.721, 5.83, 13.137], [10.131, 6.929, 14.074], [1.372, 0.041, 16.032], [8.48, 5.628, 15.254], [3.45, 4.497, 15.498], [9.929, 0.956, 12.371], [8.126, 1.322, 15.375], [6.314, 4.859, 15.391], [6.825, 6.609, 12.012], [2.966, 7.679, 16.12], [9.812, 6.704, 17.445], [4.53, 1.084, 19.513], [7.149, 5.871, 15.028], [4.264, 0.093, 16.926], [3.187, 3.484, 14.495], [-0.139, 5.634, 16.862], [8.478, 3.095, 12.038], [4.164, 1.618, 12.268], [6.687, 7.05, 14.534]]}, "run_times": ["melt and quench of 2 cells with the learned potential PET-MAD, 64 runs (165 atoms): 2,127 to 4,550 s each on 4 vCPUs (AMD EPYC, Intel Xeon).", "r²SCAN relaxation, 126 runs (165 atoms): 375 to 9,217 s each on 16 vCPUs (AMD EPYC, Intel Xeon).", "HSE06 single point, 3 runs (165 atoms): 893 to 955 s each on 16 vCPUs (Intel Xeon).", "r²SCAN relaxation, with no result as it passed its time limit: 21,604 s on 16 vCPUs (Intel Xeon)."]}